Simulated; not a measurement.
{"property": "XPS core-level shifts at a defect", "host": "α-Al₂O₃", "formula": "Al2O3", "space_group": "R-3c", "defect": "Ga on a site of Al next to Hf on a site of Al", "symbol": "Ga_Al–Hf_Al(+1)", "charge": 1, "series": ["Core-level shifts of Ga in α-Al₂O₃", "Core-level shifts of Hf in α-Al₂O₃", "Core-level shifts of the host's atoms around a guest on a site of Al next to Hf on a site of Al in α-Al₂O₃"], "method": "Every value is calculated by DFT, and not measured, in the plane-wave PAW program VASP 6.6.1. The cell has 190 sites, on a lattice from r²SCAN in our DFT code, with one mean-value k-point, a cutoff of 410 eV, a finer grid for the density than usual and the PAW files Al_GW, Ga_d_GW, Hf_sv_GW and O. The start is the lowest state of this charge in an earlier search of many sites, shapes and spins, in r²SCAN and HSE06. Its relaxation is in the meta-GGA r²SCAN, as a closed shell. That state's bonds, charges and core levels are used to choose at most three atoms, within 5.5 Å of the defect. On that structure, r²SCAN, the screened hybrid HSE06 and the GGA PBEsol give each one's binding energy as the difference of two total energies (ΔSCF), without and with a whole core hole. Its electron leaves the cell, the valence electrons relax, and the atoms and the other core electrons are held. The hole has no spin, and there is no spin–orbit coupling. Such an energy holds a constant of the PAW file, so only its shift is given, from a reference in the same supercell. Our own code aligns each cell with the perfect one by its far atoms' core levels, and takes out the potential of a charged defect's images, as Kumagai and Oba's point charges (Phys. Rev. B 89, 195205) in the crystal's calculated static permittivity. Bader charges are from critic2, with the smooth valence density summed in the whole density's basins, so they can differ from all-electron ones. The warm-ups start from neutral atoms' density, which in a charged cell draws a harmless warning from VASP's mixer (BRMIX).", "definitions": "A positive shift is to a higher binding energy. It's that between two peaks of one sample, with one Fermi level, in the limit of few defects. A defect that moves the Fermi level also moves all the peaks together, which isn't counted. A charged defect's own potential is counted, with no screening by free carriers or by a nearby defect of the other sign. The initial-state part is from the Kohn–Sham core level in the ground state, and the screening part is the rest, which is negative where the electrons screen the hole better than at the reference. The final state is the one that an SCF with a closed shell reached, and there are no satellites, widths or intensities. Few atoms lie beside a dilute defect, so a shift doesn't show that its peak could be seen. A small v is a vacancy.", "lab_check": "This method missed its lab check, whose mark was a mean miss of 25%. On 36 shifts of a host's atom with one or two known bonds changed, r²SCAN's mean miss was 0.63 eV, or 56% of the measured shifts' mean size (59% in HSE06 and 52% in PBEsol). Of the 34 that were measured at 0.3 eV or more, it gave 33 the right sign and 1 almost no shift, but it gave the smaller shift of Si–H in silicon the wrong sign. All are lines of O, C, Si, Ge or As, so no metal's line was checked, and none was measured at a lone defect in a bulk crystal. They are of the same bond at a surface, at an interface or in a film, where its strain, screening and charge differ. Our shift was too large in 13 of the 14 where our defect was charged (mostly O–H), and too small in 15 of the 22 where it was neutral. On 6 shifts between two forms of a guest, mostly in heavily doped or implanted samples, r²SCAN's mean miss was 2.55 eV (89%), with every sign right. Most of that miss is from two shifts in SiO₂ between forms of opposite charge, which it made about 2.5 times too large.", "known_error": "In our tests in r²SCAN, a cell about twice as large moved 35 shifts at 16 charged defects by a mean 0.02 eV (1.5% of their mean size) and at most 0.08, and 12 shifts at 6 neutral ones by a mean 0.04 eV (6%) and at most 0.15, at a deep defect in silicon. A cutoff of 600 eV with harder PAW files for the light elements moved 20 shifts by a mean 0.01 eV (0.7%). Like atoms' core levels in the perfect cells differ by up to 0.04 eV, and mostly by under 0.01, so a shift of under 0.1 eV means little. Searching 61 defects again, with three times the random moves, found a lower state at 7 of their 183 stable charges (4%).", "notes": ["In our tests on a few gas molecules, this PAW file for Hf, with its frozen core, made Hf 4f shifts from the HfO₂ molecule's line about 0.3 eV (19%) larger than all-electron ΔSCF's in PySCF."], "lines": [{"line": "Ga 2p", "atom": "Ga1", "which": "the defect's own Ga", "neighbours_in_r²SCAN": "6 O at 1.88 to 2.11 Å", "Bader_charge_in_r²SCAN_e": 1.97, "against": "the line of Ga_Al(0) in the same crystal", "shift_eV": {"r²SCAN": 0.59, "HSE06": 0.59, "PBEsol": 0.56}, "agreement_between_methods": "The three methods agree on the sign. They span 0.03 eV, or 5% of their mean size.", "parts_in_r²SCAN_eV": {"initial_state": 0.64, "screening": -0.05}, "alignment_and_images_included_in_r²SCAN_eV": 0.42, "reference_sites_in_r²SCAN": [{"neighbours": "6 O at 1.90 to 2.05 Å", "Bader_charge_e": 1.98}]}, {"line": "Hf 4f", "atom": "Hf2", "which": "the defect's own Hf", "neighbours_in_r²SCAN": "6 O at 1.98 to 2.11 Å", "Bader_charge_in_r²SCAN_e": 2.62, "against": "the line of Hf_Al(+1) in the same crystal", "shift_eV": {"r²SCAN": -0.04, "HSE06": -0.04, "PBEsol": -0.05}, "agreement_between_methods": "The three methods agree that it's within 0.1 eV of zero. They span 0.01 eV.", "parts_in_r²SCAN_eV": {"initial_state": -0.03, "screening": -0.01}, "alignment_and_images_included_in_r²SCAN_eV": 0.0, "reference_sites_in_r²SCAN": [{"neighbours": "6 O at 1.97 to 2.12 Å", "Bader_charge_e": 2.61}]}, {"line": "O 1s", "atom": "O10", "which": "the O whose bonds the defect changes most, or one of several such, which is on or near a site of its own, 2.1 Å from the nearest part of the defect", "neighbours_in_r²SCAN": "2 Al at 1.87 to 1.88 Å, 1 Ga at 2.11 Å and 1 Hf at 2.11 Å", "Bader_charge_in_r²SCAN_e": -1.53, "against": "the line of O in the perfect crystal", "shift_eV": {"r²SCAN": 0.35, "HSE06": 0.39, "PBEsol": 0.33}, "agreement_between_methods": "The three methods agree on the sign. They span 0.06 eV, or 17% of their mean size.", "parts_in_r²SCAN_eV": {"initial_state": 0.73, "screening": -0.38}, "alignment_and_images_included_in_r²SCAN_eV": 0.43, "reference_sites_in_r²SCAN": [{"neighbours": "4 Al at 1.86 to 1.97 Å", "Bader_charge_e": -1.68}]}], "structure_in_r²SCAN": {"shape": "One Ga lies on a 6-fold site of Al, with 6 O at 1.88 to 2.11 Å. One Hf lies on a 6-fold site of Al, with 6 O at 1.98 to 2.11 Å. Those two atoms are 2.88 Å apart.", "largest_force_eV_per_Å": 0.01, "triplet_above_the_closed_shell_at_this_structure_and_k_point_eV": 6.72, "nearest_and_most_shifted_atoms": {"columns": "atom, x, y and z (Å from the defect's middle), Bader charge (e), and initial-state shift (eV; Al 2p, Ga 2p, Hf 4f and O 1s) from its own site in the perfect crystal, or for one of the defect's own atoms from its reference", "rows": ["Ga1 0.000 0.000 -1.438 +1.97 +0.64", "Hf2 0.000 0.000 1.438 +2.62 -0.03", "O3 -0.964 1.436 -2.165 -1.56 +0.67", "O4 1.725 0.116 -2.165 -1.56 +0.67", "O5 -0.762 -1.552 -2.165 -1.56 +0.67", "O6 1.812 -0.104 2.232 -1.55 +0.85", "O7 -0.996 -1.517 2.232 -1.55 +0.85", "O8 -0.816 1.621 2.232 -1.55 +0.85", "O9 0.798 -1.324 0.004 -1.53 +0.73", "O10 0.748 1.352 0.004 -1.53 +0.73", "O11 -1.545 -0.029 0.004 -1.53 +0.73", "Al12 2.414 1.395 -0.835 +2.52 +0.38", "Al13 -2.415 1.393 -0.834 +2.52 +0.38", "Al14 0.001 -2.788 -0.835 +2.52 +0.38", "Al15 2.474 -1.425 0.850 +2.52 +0.48", "Al16 -0.003 2.854 0.850 +2.52 +0.48"]}, "references": {"Ga_Al(0)": "One Ga lies on a 6-fold site of Al, with 6 O at 1.90 to 2.05 Å.", "Hf_Al(+1)": "One Hf lies on a 6-fold site of Al, with 6 O at 1.97 to 2.12 Å."}, "primitive_cell_Å": ["-4.7596 0.0000 0.0000", "2.3798 -4.1219 0.0000", "-2.3798 1.3740 4.3321"], "supercell_matrix": [[-2, -3, -1], [0, 2, -1], [3, 0, -1]], "nearest_image_Å": 12.7}, "run_times": ["r²SCAN relaxation in VASP, with core levels and a triplet's single point, 3 runs (190 atoms): 518 to 1,706 s each on 16 vCPUs (AMD EPYC, Intel Xeon).", "r²SCAN relaxation of the perfect cell in VASP, with core levels (190 atoms): 185 s on 16 vCPUs (Intel Xeon).", "r²SCAN single point in VASP, and its Bader charges in critic2, 4 runs (190 atoms): 287 to 488 s each on 16 vCPUs (AMD EPYC).", "r²SCAN single points without a core hole and with each, in VASP, from a semilocal warm-up, 4 runs (190 atoms): 357 to 894 s each on 16 vCPUs (AMD EPYC, Intel Xeon).", "HSE06 single point without a core hole, in VASP, from a semilocal warm-up, 4 runs (190 atoms): 898 to 1,286 s each on 16 vCPUs (AMD EPYC).", "HSE06 single point with a core hole, in VASP, from a semilocal warm-up, 6 runs (190 atoms): 961 to 1,859 s each on 16 vCPUs (AMD EPYC, Intel Xeon).", "PBEsol single points without a core hole and with each, in VASP, from a semilocal warm-up, 4 runs (190 atoms): 217 to 555 s each on 16 vCPUs (AMD EPYC, Intel Xeon).", "PBEsol single point without a core hole, in VASP, from a semilocal warm-up (190 atoms): 137 s on 16 vCPUs (AMD EPYC)."]}